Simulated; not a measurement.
{"formula": "ZnWN2", "space_group": "P6_3/mmc", "property": "doping limits", "method": {"name": "r²SCAN supercells of the charged native defects, at one k-point, corrected for their size, and set against HSE06's band edges", "program": "VASP 6.6.1, with our DFT code for the band edges and the permittivity, and pydefect 0.10.1 for the correction", "known_error": "Where two crystals' limits differed by 0.75 eV or more, the one with the lower value had reached the higher measured carrier density in 26 of 26 p-type pairs, mostly against three oxides, and 36 of 47 n-type ones, and in wide gaps the limits can be too hopeful by 0.7 eV or more."}, "notes": ["The limits are from vacancies of Zn, W and N; interstitial Zn, W and N; the antisites N on Zn, N on W, Zn on N, W on N, W on Zn and Zn on W. Net charges are in brackets, with any spin. With its electrons paired, each is taken at its usual charges, or, if it has none, at growing charges of both signs, up to one that is too great for it, and beyond 4 only as far as its ions' full charges lead. Unpaired electrons are tried where one of those states has a level for them. A listed state needn't be the defect's stable one anywhere in the gap, and at a high charge may include carriers that the host traps beside it. The supercell has 96 atoms, and its images lie 10.1 Å apart. There, at one mean-value k-point, away from Γ, VASP relaxed 105 defect structures with PBEsol, and then, with r²SCAN, each defect's best at each charge that it held. A relaxation stops, often at its first step in the second functional, once it is predicted to gain under 4 meV more in the first or 8 meV in the second, and that gain is counted. One that runs out of steps may have up to 50 meV left. The size correction (after Kumagai and Oba) uses a static permittivity of 18 to 36 by axis.", "A limit is the Fermi level at which the first of these native defects costs nothing, and says nothing of whether a dopant dissolves or is shallow."], "caution": "The crystal's structure or ground state is in some doubt; see the notes after the results.", "structure": {"cell": {"a": 2.904, "c": 10.768}, "sites": [["Zn", "2a", 0, 0, 0], ["W", "2c", "1/3", "2/3", 0.25], ["N", "4f", "1/3", "2/3", 0.6294]], "relaxed_in": "r²SCAN", "starting_structure": "a calculated one from the Open Quantum Materials Database"}, "values": {"host_band_gap_eV": 0.96, "p_type_limit_above_valence_band_eV": -1.04, "n_type_limit_below_conduction_band_eV": 1.18, "growth_for_these_limits": "the only one that competing phases leave"}, "ground_state": {"method": "r²SCAN", "program": "our DFT code", "energy_above_hull_meV_per_atom": 35, "magnetic_order": "none"}, "notes_on_the_results": {"notes": ["Aligned by the mean electrostatic potential, HSE06's valence-band top lies 0.26 eV below r²SCAN's, and its conduction-band bottom 0.21 eV above r²SCAN's, whose gap is 0.48 eV with the supercell's settings. These values leave out spin–orbit coupling, which hardly changes the ground state's gap. The chemical potentials are bounded by the crystal's competing phases, calculated in our DFT code with r²SCAN at 0 K, and by N₂ at 1000 K and 1 bar, with free energies from CODATA and the NIST-JANAF tables. Any lower form of its own formula is ignored. These energies put the crystal 35 meV per atom above its competing phases of other formulas, so it is taken as level with them, which narrows the chemical potentials' range or fixes them.", "p-type limit: −1.04 eV, counted from the valence-band top into the gap, and so inside the band. Only with the Fermi level there would W on Zn (3+, spin 1/2) cost nothing. This is with chemical potentials, counted from the elements at 0 K, of 0.00 eV for Zn, −0.23 eV for W and −0.78 eV for N, in equilibrium with elemental Zn, solid W₂N₃ from the Materials Project and solid Zn₃WN₄ from the Materials Project. By these energies the crystal can't form from N₂ at 1000 K and 1 bar (−1.03 eV for N).", "In that growth, with the Fermi level at the valence-band top, the formation energies, in the order in which the donors would pin it, are 3.12 eV for W on Zn (3+, spin 1/2), 2.59 eV for W on Zn (2+, spin 1), 1.96 eV for the N vacancy (+), 6.85 eV for Zn on N (3+), 5.01 eV for interstitial Zn (2+), 2.61 eV for W on Zn (+, spin 3/2), 6.88 eV for Zn on N (2+, spin 1/2), 8.20 eV for interstitial W (2+), 4.98 eV for interstitial N (+), 5.99 eV for interstitial Zn (+, spin 1/2), 6.88 eV for Zn on N (+, spin 1), 8.44 eV for W on N (+) and 8.75 eV for interstitial W (+, spin 1/2). Where a defect costs more at a greater charge, by these energies it never takes that charge with the Fermi level in the gap. W on Zn (3+, spin 1/2) has 6 N at 2.12 to 2.15 Å, where Zn had 6 N at 2.18 Å.", "n-type limit: 1.18 eV, counted from the conduction-band bottom into the gap. With the Fermi level there, the Zn vacancy (2−) costs nothing. This is in the same growth.", "In that growth, with the Fermi level at the conduction-band bottom, the formation energies, in the order in which the acceptors would pin it, are −2.35 eV for the Zn vacancy (2−), 1.69 eV for the W vacancy (5−, spin 1/2), 1.10 eV for N on Zn (3−), 1.79 eV for the W vacancy (4−), 1.72 eV for the N vacancy (3−), 1.94 eV for Zn on W (3−, spin 1/2), 2.14 eV for the W vacancy (3−, spin 1/2), 1.68 eV for the N vacancy (2−, spin 1/2), 6.16 eV for N on W (7−), 6.16 eV for N on W (6−, spin 1/2), 5.62 eV for N on W (5−), 5.72 eV for N on W (4−, spin 1/2), 2.88 eV for Zn on W (2−), 3.27 eV for N on Zn (2−, spin 1/2), 5.27 eV for Zn on N (3−), 1.78 eV for the N vacancy (−, spin 1), 5.55 eV for N on W (3−), 6.49 eV for interstitial N (3−), 5.48 eV for Zn on N (2−, spin 1/2), 8.33 eV for W on N (3−), 2.89 eV for interstitial N (−), 6.09 eV for N on W (2−, spin 1/2), 3.69 eV for N on Zn (−), 8.48 eV for W on N (2−, spin 1/2), 5.83 eV for Zn on N (−), 7.60 eV for N on W (−) and 8.85 eV for W on N (−, spin 1). Where a defect costs more at a greater charge, by these energies it never takes that charge with the Fermi level in the gap. Around the Zn vacancy (2−), its 6 nearest N (at first 2.18 Å away) move about 0.05 Å outwards.", "The N vacancy (3+), the N vacancy (2+), interstitial N (3+), interstitial N (2+), interstitial W (4+), interstitial W (3+), N on Zn (+), N on W (+), Zn on N (5+), Zn on N (4+), W on N (3+) and W on N (2+) are left out, since each doesn't hold that charge here, and takes electrons from the valence band or from distant atoms. Interstitial N (2−), N on Zn (5−) and N on Zn (4−) are left out, since each doesn't hold that charge here, and gives electrons to the conduction band or to distant atoms. Whether a defect holds a charge was tested only in PBEsol or r²SCAN, so a state that is left out might be held with the Fermi level between r²SCAN's band edge and HSE06's. The p-type limit lies beyond r²SCAN's own band edge, so such a state could pin the Fermi level sooner. A hole or an electron in a wide orbital that is made of a band's own states is taken to move with that band's edge from r²SCAN to HSE06. The formation energies above include that change, which is 0.21 eV for interstitial Zn (+, spin 1/2), 0.26 eV for Zn on N (+, spin 1), 0.26 eV for W on Zn (3+, spin 1/2), 0.43 eV for interstitial N (3−), 0.53 eV for N on W (−), 0.21 eV for N on W (4−, spin 1/2) and 0.53 eV for Zn on W (2−). Far inside a band, a charge state that wasn't calculated can form first. So may one that the defect doesn't hold at the band's edge. Such a limit can therefore be too hopeful, by up to about 1 eV.", "The remaining notes are on the crystal's structure and ground state.", "Another structure of this formula, one built by analogy with a form of ZnMoN₂, in space group P6_3mc, lies 24 meV per atom below the crystal.", "In r²SCAN, a gap as narrow as this crystal's is often half the real one, or less."]}, "run_times": {"this_property": ["Our DFT code, r²SCAN single point (8 atoms, 192 k-points): 8 s on 4 vCPUs (Intel Xeon Platinum 8375C).", "Our DFT code, HSE06 single point with band energies (8 atoms, 243 k-points, bands at 2 k-points): 37 s on 16 vCPUs (AMD EPYC).", "Our DFT code, HSE06 single point (8 atoms, 243 k-points): 33 s on 16 vCPUs (Intel Xeon).", "Our DFT code, r²SCAN single point with band energies (8 atoms, 300 k-points, bands at 4 k-points): 6 s on 4 vCPUs (AMD EPYC).", "Our DFT code, r²SCAN DFPT Γ-point phonons, permittivity and Born charges with their ground state (8 atoms, 243 k-points, further k-points of its own for the field's response): 15 s on 16 vCPUs (AMD EPYC).", "pydefect, finite-size charge corrections, 154 runs: 2 to 3 s each on 4 vCPUs (AMD EPYC), summing to 6.1 min.", "Its runs, timed or not, include those on the perfect crystal, and any on an element, but not those behind its hull of competing phases."]}}